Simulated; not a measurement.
{"formula": "LaYGa6", "space_group": "P-6m2", "property": "orbital make-up of the electronic states", "method": {"name": "r²SCAN, with Löwdin's projections of the states", "program": "our DFT code", "known_error": "In our tests on 61 crystals, our DFT code and VASP agreed within 0.05 eV on a centre and 1 point on a share nine times in ten, but another choice of orbitals often changes a share by 10 to 60% of itself, and typically moves a centre by 0.1 eV, or by 0.3 for an early metal's d and 0.7 for a metal's p."}, "notes": ["Our DFT code projects the states on free atoms' orbitals, made orthogonal by Löwdin's method, and our own script averages over energy, so counts and shares are approximate.", "A shell's centre is the mean energy of the middle 80% of its filled states, over all its element's atoms, and its marks are the means around their 10% and 90% points. Its count includes its share of the bonds, so a formally empty shell has one too.", "Energies are from the Fermi level, and states are counted down to −12 eV, or −17 for La 5d, Y 4d, Ga 4s and Ga 4p. A shell may have gaps between its marks, so its centre is a mean and needn't be a level. Weight in a distant band can pull a mark far out, and the centre too.", "Densities of states are of both spins, and are converged to about 5%, except beside narrow peaks and in dips. Those at the Fermi level are averaged over about 0.1 eV, so beside a steep edge they take in its tail.", "The rest of the states lies in shells that aren't named, such as most elements' outer s, or in no orbital, as between the atoms. Most metals' empty p shells aren't projected on, so their neighbours' counts and shares take in part of that weight.", "The d shells of La and Y are wide enough to take in part of the neighbours' states, so their weight in the filled states and at the Fermi level can be too high.", "The f shell of La is empty in the free atom, so its count is mixed in from other states, and its weight in the filled states and at the Fermi level depends much on the projection."], "structure": {"cell": {"a": 6.477, "c": 4.5}, "sites": [["La", "1a", 0, 0, 0], ["Y", "1d", "1/3", "2/3", 0.5], ["Ga", "3j", 0.5236, 0.4764, 0], ["Ga", "3k", 0.8053, 0.1947, 0.5]], "relaxed_in": "r²SCAN", "starting_structure": "a calculated one from the Open Quantum Materials Database"}, "values": {"filled_shells": {"La 5d": {"electrons_per_atom": 2.4, "centre_eV": -2.41, "lower_mark_eV": -6.4, "upper_mark_eV": -0.6}, "La 4f": {"electrons_per_atom": 0.2, "centre_eV": -1.51, "lower_mark_eV": -4.5, "upper_mark_eV": -0.2}, "Y 4d": {"electrons_per_atom": 2.1, "centre_eV": -2.23, "lower_mark_eV": -6.1, "upper_mark_eV": -0.5}, "Ga 4s": {"electrons_per_atom": 1.1, "centre_eV": -5.99, "lower_mark_eV": -10.1, "upper_mark_eV": -2.2}, "Ga 4p": {"electrons_per_atom": 2.0, "centre_eV": -3.31, "lower_mark_eV": -8.6, "upper_mark_eV": -0.7}}, "states_at_the_fermi_level_per_eV_per_atom": 0.29, "mean_states_per_eV_per_atom_in_ranges_from_the_fermi_level": {"−1.5 to 0 eV": 0.48, "−0.3 to 0 eV": 0.27, "0 to 0.3 eV": 0.28, "0 to 1.5 eV": 0.37}, "shares_at_the_fermi_level_percent": {"Ga 4p": 50, "Y 4d": 18, "La 5d": 17, "Ga 4s": 8, "La 4f": 4, "the rest": 2}, "states_at_the_fermi_level_per_eV_per_atom_of_its_element": {"La 5d": 0.4, "La 4f": 0.082, "Y 4d": 0.42, "Ga 4s": 0.032, "Ga 4p": 0.19}}, "ground_state": {"method": "r²SCAN", "program": "our DFT code", "energy_above_hull_meV_per_atom": 35, "magnetic_order": "none"}, "notes_on_the_results": {"notes": ["Within 1.5 eV of the Fermi level the density of states, per eV and atom and averaged over about 0.1 eV, is highest (0.67) at the lower end of that range. Within 1.5 eV of the Fermi level it is lowest (0.20) at +0.45 eV."]}, "run_times": {"this_property": ["Our DFT code, r²SCAN single point with density of states (8 atoms, 392 k-points, 2,160-point k-mesh for the density of states): 64 s on 4 vCPUs (AMD EPYC)."]}}